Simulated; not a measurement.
{"formula": "Pd4Cu4Au3", "space_group": "Immm", "property": "plasma frequency and Fermi velocity", "method": {"name": "r²SCAN", "program": "The DFT code and BoltzTraP2 26.3.1", "known_error": "In our tests on 28 metals, its plasma frequencies missed the measured ones by 13% in the median and were mostly too high, most of all in the magnets Fe and FeSn, at 1.7 and 2.6 times the measured."}, "notes": ["BoltzTraP2 interpolated the bands from 1851 irreducible k-points. The sums over the Fermi surface are at 300 K, without spin–orbit coupling. The plasma frequency is Drude's, unscreened. All electrons are taken to have one mean free path λ, which isn't calculated. Correlations that make electrons heavier are left out."], "structure": {"cell": {"a": 2.807, "b": 3.65, "c": 31.089}, "sites": [["Pd", "4i", 0, 0, 0.1888], ["Pd", "4i", 0, 0, 0.4499], ["Cu", "4i", 0, 0, 0.0926], ["Cu", "4i", 0, 0, 0.2707], ["Au", "2a", 0, 0, 0], ["Au", "4i", 0, 0, 0.3618]], "relaxed_in": "r²SCAN", "starting_structure": "a calculated one from the Alexandria database"}, "values": {"plasma_frequency_eV": 6.09, "rms_fermi_velocity_1e5_m_per_s": 8.56, "resistivity_times_mean_free_path_1e-16_ohm_m2": 11.6, "lowest_plasma_frequency_eV": 5.35, "highest_plasma_frequency_eV": 6.92, "resistivity_times_mean_free_path_along_best_axis_1e-16_ohm_m2": 8.39, "resistivity_times_mean_free_path_along_worst_axis_1e-16_ohm_m2": 16.0}, "ground_state": {"method": "r²SCAN", "program": "dft", "energy_above_hull_meV_per_atom": 38, "magnetic_order": "none"}, "notes_on_the_results": {"notes": ["The plasma frequency is 6.92 eV along a, 5.90 along b and 5.35 along c, with a root mean square of 6.09. On their own k-mesh, these sums have 0.28 states per eV and atom at the Fermi level.", "The resistivity times λ is 8.39 × 10⁻¹⁶ Ω m² along a, 13.0 along b and 16.0 along c, with a harmonic mean of 11.6."]}, "run_times": {"this_property": ["r²SCAN single point with band energies, 10 runs (11 atoms, 320 k-points): from 13 s (bands at 141 k-points) to 36 s (bands at 617 k-points) on 16 vCPUs, summing to 4.8 min.", "BoltzTraP2, band interpolation and Boltzmann transport, 4 runs (11 atoms, 15 bands): from 17 s (275 irreducible k-points) to 30 s (1,851 irreducible k-points) on 4 vCPUs (AMD EPYC), summing to 85 s.", "Together these used 82 vCPU-minutes."]}}